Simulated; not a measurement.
{"series": "A radical breaks one of a surface atom's bonds (the etchant: H; the surface: amorphous SiO₂ with 4.1 OH per nm²; the site: 1; the atom's end groups at first: F; the atom that the radical attacks: the reacting one; the kind of bond: one to the solid; the earlier steps' gas: HF)", "what_changes": "the number of earlier steps on that atom", "about": "These values are gathered from the members' own records, and the series may have further members that aren't given here. A pair of members is compared in the methods that have both. The methods disagree on it if two put it in opposite orders, each by more than any stated margin, and it's otherwise too close to tell if one is within that margin. Signs are counted likewise. A percentage is null where the mean size is within the margin. Agreement between methods doesn't show that they're right.", "quantities": [{"quantity": "the adsorption energy, in eV", "methods_and_checks": [{"for": ["0, (*O)₃SiF, bond to *O (a back bond)", "2, (*O)SiF₃, bond to *O (a back bond)"], "about": "Plane-wave PAW DFT on slabs in VASP 6.6.1, with no zero-point terms. A learned potential proposed the structures, r²SCAN+rVV10 converged them, and any other method is a single point on those. For five abstractions of H from silanes and germane by H or Br atoms in the gas, whose measured activation energies are 0.03 to 0.22 eV, r²SCAN+rVV10 and HSE06-D3(BJ) gave no barrier, and CCSD(T) on r²SCAN+rVV10's paths was 67% too low, so all missed our mark. The highest step of one atom's removal didn't predict the measured activation energies of eight whole etches of Si and SiO₂, and missed our mark. Three of those, all by halogens or their atoms, had a stage for which no path to a stable product was found, and the other five were off by 0.8 eV on average (about 80%). These checks, and any counts of repeated searches, are from calculations in our DFT code, another code. The quickest 26 of 28 steps that were searched afresh in both codes had the same sort of outcome, though in one a search found only a part of the path. Their r²SCAN+rVV10 barriers and other energies differed by a mean 0.018 eV (under 2%), and by at most 0.05 eV but for two reaction energies (0.13 and 0.28 eV), whose searches probably found different products. The other 2 weren't compared. RPBE has no dispersion term, so can put a state that dispersion binds, as it does a large adsorbed molecule, far too high. The methods' agreement is therefore also counted without it."}, {"for": ["1, (*O)₂SiF₂, bond to *O (a back bond)"], "about": "Plane-wave PAW DFT on slabs in VASP 6.6.1, with no zero-point terms. A learned potential proposed the structures, r²SCAN+rVV10 converged them, and any other method is a single point on those. For five abstractions of H from silanes and germane by H or Br atoms in the gas, whose measured activation energies are 0.03 to 0.22 eV, r²SCAN+rVV10 and HSE06-D3(BJ) gave no barrier, and CCSD(T) on r²SCAN+rVV10's paths was 67% too low, so all missed our mark. The highest step of one atom's removal didn't predict the measured activation energies of eight whole etches of Si and SiO₂, and missed our mark. Three of those, all by halogens or their atoms, had a stage for which no path to a stable product was found, and the other five were off by 0.8 eV on average (about 80%). These checks, and any counts of repeated searches, are from calculations in our DFT code, another code. The quickest 26 of 28 steps that were searched afresh in both codes had the same sort of outcome, though in one a search found only a part of the path. Their r²SCAN+rVV10 barriers and other energies differed by a mean 0.018 eV (under 2%), and by at most 0.05 eV but for two reaction energies (0.13 and 0.28 eV), whose searches probably found different products. The other 2 weren't compared. RPBE has no dispersion term, so can put a state that dispersion binds, as it does a large adsorbed molecule, far too high. The methods' agreement is therefore also counted without it. A value “on a cluster” is a hybrid's on the slab, corrected to the named method on a cluster that is cut from it, and so isn't independent of that hybrid's."}], "members": [{"member": "0, (*O)₃SiF, bond to *O (a back bond)", "note": "Its own record lists a doubt. It counts from a form of the surface 0.25 eV below the prepared one.", "r²SCAN+rVV10": -0.12, "HSE06-D3(BJ)": -0.04, "rev-vdW-DF2": -0.1, "RPBE": 0.17}, {"member": "1, (*O)₂SiF₂, bond to *O (a back bond)", "note": "Its own record lists a doubt.", "r²SCAN+rVV10": -0.11, "CCSD(T) on a cluster": -0.02, "HSE06-D3(BJ)": -0.03, "rev-vdW-DF2": -0.11, "RPBE": 0.11, "ωB97M-V on a cluster": -0.03}, {"member": "2, (*O)SiF₃, bond to *O (a back bond)", "note": "Its own record lists a doubt.", "r²SCAN+rVV10": -0.09, "HSE06-D3(BJ)": -0.05, "rev-vdW-DF2": -0.09, "RPBE": 0.04}], "agreement": {"margin": 0.03, "all methods but RPBE and CCSD(T) on a cluster and ωB97M-V on a cluster": {"on_each_member's_sign": {"agree": 2, "disagree": 0, "too_close_to_tell": 1}, "on_each_pair's_order": {"agree": 0, "disagree": 0, "too_close_to_tell": 3}}, "all methods": {"on_each_member's_sign": {"agree": 0, "disagree": 3}, "on_each_pair's_order": {"agree": 0, "disagree": 0, "too_close_to_tell": 3}}, "HSE06-D3(BJ) against r²SCAN+rVV10": {"on_each_member's_sign": {"agree": 2, "disagree": 0, "too_close_to_tell": 1}, "on_each_pair's_order": {"agree": 0, "disagree": 0, "too_close_to_tell": 3}, "mean_difference": 0.0667, "mean_absolute_difference_as_percent_of_the_mean_size": 62.5, "mean_absolute_difference_in_changes_between_members_as_percent_of_their_mean_size": null}, "rev-vdW-DF2 against r²SCAN+rVV10": {"on_each_member's_sign": {"agree": 3, "disagree": 0}, "on_each_pair's_order": {"agree": 0, "disagree": 0, "too_close_to_tell": 3}, "mean_difference": 0.00667, "mean_absolute_difference_as_percent_of_the_mean_size": 6.2, "mean_absolute_difference_in_changes_between_members_as_percent_of_their_mean_size": null}, "RPBE against r²SCAN+rVV10": {"on_each_member's_sign": {"agree": 0, "disagree": 3}, "on_each_pair's_order": {"agree": 0, "disagree": 0, "too_close_to_tell": 3}, "mean_difference": 0.213, "mean_absolute_difference_as_percent_of_the_mean_size": 200.0, "mean_absolute_difference_in_changes_between_members_as_percent_of_their_mean_size": null}}}, {"quantity": "the reaction energy, in eV", "methods_and_checks": [{"for": ["0, (*O)₃SiF, bond to *O (a back bond)", "2, (*O)SiF₃, bond to *O (a back bond)"], "about": "Plane-wave PAW DFT on slabs in VASP 6.6.1, with no zero-point terms. A learned potential proposed the structures, r²SCAN+rVV10 converged them, and any other method is a single point on those. For five abstractions of H from silanes and germane by H or Br atoms in the gas, whose measured activation energies are 0.03 to 0.22 eV, r²SCAN+rVV10 and HSE06-D3(BJ) gave no barrier, and CCSD(T) on r²SCAN+rVV10's paths was 67% too low, so all missed our mark. The highest step of one atom's removal didn't predict the measured activation energies of eight whole etches of Si and SiO₂, and missed our mark. Three of those, all by halogens or their atoms, had a stage for which no path to a stable product was found, and the other five were off by 0.8 eV on average (about 80%). These checks, and any counts of repeated searches, are from calculations in our DFT code, another code. The quickest 26 of 28 steps that were searched afresh in both codes had the same sort of outcome, though in one a search found only a part of the path. Their r²SCAN+rVV10 barriers and other energies differed by a mean 0.018 eV (under 2%), and by at most 0.05 eV but for two reaction energies (0.13 and 0.28 eV), whose searches probably found different products. The other 2 weren't compared. RPBE has no dispersion term, so can put a state that dispersion binds, as it does a large adsorbed molecule, far too high. The methods' agreement is therefore also counted without it."}, {"for": ["1, (*O)₂SiF₂, bond to *O (a back bond)"], "about": "Plane-wave PAW DFT on slabs in VASP 6.6.1, with no zero-point terms. A learned potential proposed the structures, r²SCAN+rVV10 converged them, and any other method is a single point on those. For five abstractions of H from silanes and germane by H or Br atoms in the gas, whose measured activation energies are 0.03 to 0.22 eV, r²SCAN+rVV10 and HSE06-D3(BJ) gave no barrier, and CCSD(T) on r²SCAN+rVV10's paths was 67% too low, so all missed our mark. The highest step of one atom's removal didn't predict the measured activation energies of eight whole etches of Si and SiO₂, and missed our mark. Three of those, all by halogens or their atoms, had a stage for which no path to a stable product was found, and the other five were off by 0.8 eV on average (about 80%). These checks, and any counts of repeated searches, are from calculations in our DFT code, another code. The quickest 26 of 28 steps that were searched afresh in both codes had the same sort of outcome, though in one a search found only a part of the path. Their r²SCAN+rVV10 barriers and other energies differed by a mean 0.018 eV (under 2%), and by at most 0.05 eV but for two reaction energies (0.13 and 0.28 eV), whose searches probably found different products. The other 2 weren't compared. RPBE has no dispersion term, so can put a state that dispersion binds, as it does a large adsorbed molecule, far too high. The methods' agreement is therefore also counted without it. A value “on a cluster” is a hybrid's on the slab, corrected to the named method on a cluster that is cut from it, and so isn't independent of that hybrid's."}], "members": [{"member": "0, (*O)₃SiF, bond to *O (a back bond)", "note": "Its own record lists a doubt. It counts from a form of the surface 0.25 eV below the prepared one. It's to the lowest product found. The first search's product gives +1.16 eV in r²SCAN+rVV10.", "r²SCAN+rVV10": 0.79, "HSE06-D3(BJ)": 0.81, "rev-vdW-DF2": 0.59, "RPBE": 0.39}, {"member": "1, (*O)₂SiF₂, bond to *O (a back bond)", "note": "Its own record lists a doubt. It's to the lowest product found, which is at another bond or site than the path. The path's own is +1.74 eV in r²SCAN+rVV10.", "r²SCAN+rVV10": 1.57, "HSE06-D3(BJ)": 1.63, "rev-vdW-DF2": 1.38, "RPBE": 1.37}, {"member": "2, (*O)SiF₃, bond to *O (a back bond)", "note": "Its own record lists a doubt. It's to the lowest product found. The first search's product gives +2.17 eV in r²SCAN+rVV10.", "r²SCAN+rVV10": 2.07, "HSE06-D3(BJ)": 2.13, "rev-vdW-DF2": 1.77, "RPBE": 1.3}], "agreement": {"margin": 0.03, "all methods but RPBE": {"on_each_member's_sign": {"agree": 3, "disagree": 0}, "on_each_pair's_order": {"agree": 3, "disagree": 0}}, "all methods": {"on_each_member's_sign": {"agree": 3, "disagree": 0}, "on_each_pair's_order": {"agree": 2, "disagree": 1}}, "HSE06-D3(BJ) against r²SCAN+rVV10": {"on_each_member's_sign": {"agree": 3, "disagree": 0}, "on_each_pair's_order": {"agree": 3, "disagree": 0}, "mean_difference": 0.0467, "mean_absolute_difference_as_percent_of_the_mean_size": 3.2, "mean_absolute_difference_in_changes_between_members_as_percent_of_their_mean_size": 3.1}, "rev-vdW-DF2 against r²SCAN+rVV10": {"on_each_member's_sign": {"agree": 3, "disagree": 0}, "on_each_pair's_order": {"agree": 3, "disagree": 0}, "mean_difference": -0.23, "mean_absolute_difference_as_percent_of_the_mean_size": 15.6, "mean_absolute_difference_in_changes_between_members_as_percent_of_their_mean_size": 8.6}, "RPBE against r²SCAN+rVV10": {"on_each_member's_sign": {"agree": 3, "disagree": 0}, "on_each_pair's_order": {"agree": 2, "disagree": 1}, "mean_difference": -0.457, "mean_absolute_difference_as_percent_of_the_mean_size": 30.9, "mean_absolute_difference_in_changes_between_members_as_percent_of_their_mean_size": 44.5}}}]}